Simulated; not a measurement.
{"formula": "Ti2SnN", "space_group": "P6_3/mmc", "property": "relaxed structure and formation energy", "method": {"name": "r²SCAN", "program": "dft", "known_error": "On compounds other than oxides and halides in our tests, it missed measured formation enthalpies by 0.06 eV per atom and volumes by 1.6% on average. Its competing phases and elements may have used any of our builds. Put on one zero, their energies agreed within 0.13 meV per atom in nine of ten, but about one magnetic run in fifty ended in another state."}, "notes": ["A learned potential took the relaxation's first steps, and DFT finished it. No distortion of lower symmetry was looked for, except any that an order of spins or orbitals brings, so the crystal may be unstable against one.", "The values with spin–orbit coupling rest on a further run, with no atom moved. All the others leave it out.", "The hull is built from a list of measured and predicted phases of these elements, in the same method. Most of those were relaxed by a learned potential and then loosely by DFT, which in a few left the potential's cell as it was.", "In our tests the cohesive energies of 22 transition metals missed by 0.4 eV per atom on average, and a compound carries its elements' errors in proportion.", "The states at the Fermi level are averaged over about 0.1 eV.", "The formation energy is relative to ω-Ti (lower in r²SCAN than its usual form), grey Sn and N₂ molecules.", "Our list of phases has no other structure of this formula, so none was compared."], "structure": {"cell": {"a": 3.161, "c": 13.396}, "sites": [["Ti", "4f", "1/3", "2/3", 0.5779], ["Sn", "2c", "1/3", "2/3", 0.25], ["N", "2a", 0, 0, 0]], "relaxed_in": "r²SCAN", "before_relaxation": {"source": "a calculated one, made by putting other elements into a structure from the Materials Project or the Crystallography Open Database and relaxing it with the learned potential PET-OMat", "space_group": "P6_3/mmc", "cell": {"a": 3.147, "c": 13.536}, "sites": [["Ti", "4f", "1/3", "2/3", 0.5803], ["Sn", "2c", "1/3", "2/3", 0.25], ["N", "2a", 0, 0, 0]]}}, "values": {"formation_energy_eV_per_atom": -1.16, "energy_above_hull_meV_per_atom": 9, "cohesive_energy_eV_per_atom": 5.51, "band_gap_eV": 0.0, "states_at_fermi_level_per_eV_per_atom": 0.72, "unenhanced_sommerfeld_coefficient_mJ_per_K2_per_mol_of_atoms": 1.69, "density_g_per_cm3": 6.55, "volume_Å3_per_atom": 14.49, "magnetic_order": "none", "formation_energy_with_spin_orbit_eV_per_atom": -1.16, "band_gap_with_spin_orbit_eV": 0.0, "states_at_fermi_level_with_spin_orbit_per_eV_per_atom": 0.71, "dimensions_of_bonding": 3, "is_polar": false, "nearest_neighbours_Å": {"Ti–N": 2.1, "Ti–Sn": 2.94}, "neighbours": {"Ti": "3 N at 2.10 Å, 9 Ti (3 at 2.77 and 6 at 3.16 Å) and 3 Sn at 2.94 Å", "Sn": "6 Ti at 2.94 Å and 6 Sn at 3.16 Å [anticuboctahedron]", "N": "6 Ti at 2.10 Å [NTi₆ octahedron, angles 82 to 98°]"}, "lowest_mixture_of_other_formulas": [{"formula": "Ti6N5", "space_group": "C2/m", "share_of_atoms": 0.485, "formation_energy_eV_per_atom": -1.854, "structure_is_from": "Alexandria"}, {"formula": "Ti2Sn3", "space_group": "Cmce", "share_of_atoms": 0.368, "formation_energy_eV_per_atom": -0.303, "structure_is_from": "the Materials Project"}, {"formula": "Ti3SnN", "space_group": "Cmcm", "share_of_atoms": 0.147, "formation_energy_eV_per_atom": -1.076, "structure_is_from": "OQMD"}], "energy_above_that_mixture_meV_per_atom": 9}, "notes_on_the_results": {"notes": ["Through its 3 N, Ti shares edges with 3 Ti, and corners with 9 Ti (Ti–N–Ti 98 to 180°). That count leaves out Sn.", "The relaxed crystal is itself among the listed phases, one from OQMD.", "No lower state came from starting with parallel or opposed spins."]}, "run_times": {"relaxation_and_ground_state": ["The learned potential PET-MAD, first guess at the structure, which DFT may not use (8 atoms): 13 s on 4 vCPUs (AMD EPYC).", "r²SCAN single point, 12 runs: from 7 s (8 atoms, 128 k-points, spin-polarised) to 34 s (8 atoms, 1,024 k-points) on 4 vCPUs, summing to 3.4 min.", "r²SCAN relaxation, 2 runs (8 atoms): 8 s (432 k-points, 5 steps) and 47 s (1,024 k-points, 11 steps) on 4 vCPUs (Intel Xeon 6975P-C).", "r²SCAN single point with band energies (8 atoms, 441 k-points, bands at 164 k-points): 20 s on 4 vCPUs (Intel Xeon 6975P-C).", "r²SCAN single point with density of states (8 atoms, 243 k-points, 1,944-point k-mesh for the density of states): 42 s on 4 vCPUs (AMD EPYC 7R43).", "r²SCAN+SOC single point with density of states (8 atoms, 243 k-points, 1,944-point k-mesh for the density of states): 14 s on 16 vCPUs (AMD EPYC).", "Together these used 26 vCPU-minutes."]}}